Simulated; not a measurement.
{"material": "A free film of polar orthorhombic (Pmn2₁) HfO2 with (110) faces, 5 layers of cations thick, at +3% biaxial strain, bare", "series": ["A free film of polar orthorhombic (Pmn2₁) HfO2 with (110) faces, 5 layers of cations thick, bare. What changes is the strain.", "A free film of HfO2 with faces that come from the fluorite cube's {111}, 5 layers of cations thick, at +3% biaxial strain, bare. What changes is the phase and its face."], "method": "Plane-wave PAW DFT in VASP 6.6.1, with static nuclei and a 600 eV cutoff, on a neutral periodic film of Hf20O40 with 14 Å of vacuum and a dipole correction. It was cut from the crystal's r²SCAN+rVV10 structure (indexed on a cell of 3.406, 5.131 and 3.787 Å at 90.0°, 90.0° and 90.0°), with a face of 7.447 × 7.447 Å at 63.2°. Energies are on a 1×2 k-mesh that is shifted off Γ. Levels are on a 2×2 one with Γ, which can miss a band's edge, and so are HSE06's energies, as differences from r²SCAN+rVV10's. One-shot HSE06 is HSE06's energy and levels on r²SCAN+rVV10's orbitals, without self-consistency. There is no vibrational energy, substrate or electrode. The learned potential PET-MAD, with an electrostatic term of ours, relaxed 277 arrangements of a face on 1 cut between the layers of cations, with the inside held, and then 33 whole films. It also relaxed 2 starts made from the forms that like films take at another thickness or strain, in a smaller cell or in a like compound. With steps from PET-MAD, r²SCAN+rVV10 relaxed 5 structures, and this is the lowest that keeps the phase. The others ended +0.16, +0.19, +0.31 and +0.31 eV from it. No larger cell was searched, and no other phase unless this film or a like one fell into it. Every atom was free, with no symmetry. The other functionals' values are single points on that structure and on its crystal's. By our own marks, a film keeps its phase if at most a twentieth of its middle layers' bonds break, as few are new, and as vectors they lie within 0.35 Å of the crystal's on average. A bond that moves by over 1.2 Å counts as broken.", "known_errors": ["r²SCAN+rVV10's bare surface energies, as means over Wulff shapes, against 17 measured on oxides, nearly all by calorimetry on powders: 28% off on average (our mark is 25%), and 7 are too large in size; the changes between them are 79% off (mark 50%), and 37 of 49 go the right way. This missed our marks. The measurements disagree too: monoclinic ZrO2 has 3.45 J/m² by its heat of solution (Radha et al., 2009), and 1.93 by that of adsorbing water (Drazin and Castro, 2015).", "r²SCAN+rVV10's shifts of the outer atoms, against 18 from diffraction on TiO2, Al2O3, MgO and ZnO: 64% off on average (our mark is 40%), and 12 are too large in size; 16 of 18 have the right sign. This missed our marks.", "The crystals' ionisation energies in HSE06, one-shot or self-consistent, against 9 from photoemission on oxides and GaN: 7% off on average (our mark is 10%), and 3 are too large in size; the changes between them are 71% off (mark 50%), and 24 of 27 go the right way. This missed our marks.", "A search with twice the effort, from another seed, found a lower form, by over 0.02 J/m², in 0 of 40 bare films that keep their phase. The largest gain was 0.00 J/m², or 0% of their mean surface energy.", "The records give the forms so found, but a film with no such start may have missed as much.", "In PBEsol, Quantum ESPRESSO's energies for each area differ from VASP's by 1.1% on average, in 82 of our bare films.", "On average over the 348 of our bare HfO2 films that had both, one-shot HSE06 differs from self-consistent HSE06 by 0.3% in the energy for each area, +0.05 eV (+0.6%) in the ionisation energy and +0.13 eV (+2.5%) in the gap.", "Another code, our DFT code, with its own PAW files, puts the polar, antipolar and tetragonal crystals' r²SCAN+rVV10 energies over the monoclinic's within 2.1 meV per cation of VASP's, and within 3.5%."], "thickness_at_the_crystal's_density_nm": 1.38, "r²SCAN+rVV10_phase": "Of the 56 bonds that its middle has as cut, it has broken 0, and it has made 0 new. As vectors they lie 0.05 Å from the crystal's. The coordination there is 6.7. So it keeps its phase.", "energies": {"about": "The film's energy over that of its crystal under the same strain, for the area of its two faces, so it's their mean.", "surface_energy_J_per_m2": {"r²SCAN+rVV10": 1.757, "r²SCAN": 1.51, "PBEsol": 1.419, "LDA": 1.654, "one-shot HSE06": 1.364, "spread_as_percent_of_the_main_value": 22}, "the_compound's_usual_phase": "monoclinic (P2₁/c)", "the_film's_energy_over_that_phase's_crystal_meV_per_cation": {"r²SCAN+rVV10": 719.1, "r²SCAN": 648.4, "PBEsol": 615.7, "LDA": 708.3, "one-shot HSE06": 622.5}, "its_own_crystal's_part_of_that_meV_per_cation": {"r²SCAN+rVV10": 176.5, "r²SCAN": 182.1, "PBEsol": 177.3, "LDA": 197.5, "one-shot HSE06": 201.3}}, "r²SCAN+rVV10_stress": {"about": "The film's stress beyond its crystal's, as the mean of its two faces. It's positive where a face would shrink, and x is along the cell's first axis.", "surface_stress_N_per_m": {"xx": 2.23, "yy": 1.47, "xy": 0.78}, "the_crystal's_own_GPa": {"xx": 10.89, "yy": 10.06, "xy": 0.82}}, "r²SCAN+rVV10_polarisation": {"cations'_mean_shift_against_the_anions_along_x_y_and_the_normal_A": {"in_the_crystal": [0.177, -0.287, 0.0], "in_the_film's_middle": [0.181, -0.292, 0.0]}, "about_that_shift": "The film's is the crystal's, plus the mean change in each middle cation's offset from the centre of the 8 anions that are its nearest in the unstrained crystal. ", "that_shift_in_the_middle_along_the_crystal's_as_percent_of_it": 102}, "levels_eV": {"the_top's_vacuum_over_the_bottom's": {"r²SCAN+rVV10": -0.01, "r²SCAN": -0.01, "PBEsol": -0.01, "LDA": -0.01}, "about_the_edges": "Against the vacuum beside each face. The film's own edges are its last filled and first empty levels, wherever in the film they lie. The crystal's edges are those of the bulk, placed by the mean potential at the middle layers' cations, so they leave out surface states and confinement.", "the_film's_own_edges": {"r²SCAN+rVV10": {"top": {"ionisation_energy": 6.96, "electron_affinity": 3.05}, "bottom": {"ionisation_energy": 6.97, "electron_affinity": 3.06}, "gap": 3.91}, "one-shot HSE06": {"top": {"ionisation_energy": 7.72, "electron_affinity": 2.57}, "bottom": {"ionisation_energy": 7.73, "electron_affinity": 2.58}, "gap": 5.15}}, "the_crystal's_edges": {"r²SCAN+rVV10": {"top": {"ionisation_energy": 7.25, "electron_affinity": 3.17}, "bottom": {"ionisation_energy": 7.25, "electron_affinity": 3.18}, "gap": 4.07}, "one-shot HSE06": {"top": {"ionisation_energy": 8.01, "electron_affinity": 2.69}, "bottom": {"ionisation_energy": 8.01, "electron_affinity": 2.7}, "gap": 5.32}}}, "r²SCAN+rVV10_structure": {"about": "Coordinations are Hoppe's effective ones, with their weighted bond lengths. An anion's charge is Bader's, with its hydrogens'. A face's anions are those down to 1.2 Å under its outer layer of cations.", "space_group_within_0.05_A": "P1", "its_cut_leaves_two_like_faces": true, "the_crystal": {"coordination": 6.7, "bond_A": 2.146, "bader_charge_e": 2.66, "anions": ["4 O on 3 cations at 2.10 Å, -1.31 e", "4 O on 4 cations at 2.21 Å, -1.35 e"]}, "layers_of_cations_from_the_top": {"coordination": [5.2, 6.7, 6.7, 6.7, 5.2], "bond_A": [2.093, 2.144, 2.147, 2.144, 2.093], "bader_charge_e": [2.61, 2.66, 2.66, 2.66, 2.61]}, "spacings_between_them_A": [2.735, 2.757, 2.756, 2.734], "their_changes_from_the_crystal's_percent": [-0.7, 0.2, 0.1, -0.7], "each_face's_anions_and_any_foreign_ones_inside": {"top": ["3 O on 2 cations at 2.01 Å, -1.27 e", "3 O on 3 cations at 2.16 Å, -1.34 e", "2 O on 4 cations at 2.21 Å, -1.33 e"], "bottom": ["3 O on 2 cations at 2.01 Å, -1.27 e", "3 O on 3 cations at 2.16 Å, -1.34 e", "2 O on 4 cations at 2.21 Å, -1.33 e"]}, "cell_A": [[7.447, 0.0, 0.0], [3.36, 6.646, 0.0], [0.0, 0.0, 27.1]], "fractional_positions": {"O": "0.8525 0.0443 0.7420; 0.0008 0.4041 0.7340; 0.3545 0.5107 0.7286; 0.4565 0.9737 0.7255; 0.6314 0.5973 0.6839; 0.1219 0.0819 0.6797; 0.6146 0.1781 0.6723; 0.0580 0.7443 0.6713; 0.2113 0.3472 0.6370; 0.6993 0.8538 0.6281; 0.3365 0.7986 0.6219; 0.8358 0.3052 0.6216; 0.4683 0.4431 0.5837; 0.9719 0.9447 0.5812; 0.9387 0.5580 0.5711; 0.4209 0.0794 0.5685; 0.5537 0.6949 0.5333; 0.0548 0.1909 0.5309; 0.1798 0.6526 0.5196; 0.6781 0.1581 0.5187; 0.8145 0.7923 0.4822; 0.3150 0.2898 0.4794; 0.7751 0.4222 0.4687; 0.2796 0.9093 0.4673; 0.8928 0.0484 0.4311; 0.4106 0.5319 0.4294; 0.0246 0.4991 0.4187; 0.5281 0.0002 0.4167; 0.1727 0.1330 0.3784; 0.6642 0.6343 0.3782; 0.1174 0.7692 0.3719; 0.6219 0.2595 0.3633; 0.2251 0.4119 0.3286; 0.7925 0.8551 0.3279; 0.8882 0.3478 0.3205; 0.3727 0.8382 0.3160; 0.9963 0.0135 0.2747; 0.4599 0.1149 0.2717; 0.5661 0.4688 0.2661; 0.9253 0.6179 0.2580", "Hf": "0.2806 0.2931 0.7087; 0.8367 0.2807 0.7021; 0.7539 0.8853 0.7013; 0.3244 0.7738 0.6986; 0.6564 0.6128 0.6047; 0.1526 0.1177 0.6034; 0.1532 0.6294 0.6017; 0.6587 0.1296 0.5972; 0.4958 0.4686 0.5022; 0.9985 0.9638 0.5019; 0.0077 0.4710 0.4985; 0.5004 0.9753 0.4975; 0.8411 0.8107 0.4028; 0.3406 0.3169 0.3985; 0.8521 0.3182 0.3970; 0.3580 0.8125 0.3950; 0.1963 0.1456 0.3017; 0.0851 0.7156 0.2987; 0.6894 0.6330 0.2978; 0.6772 0.1892 0.2916"}}, "run_times": ["a crystal's r²SCAN+rVV10 relaxation in VASP, with steps from PET-MAD, 2 runs (12 atoms): 437 to 724 s each on 8 vCPUs (AMD EPYC).", "a search of the faces with the learned potential PET-MAD, 2 runs (60 atoms): 206 to 475 s each on 16 vCPUs (AMD EPYC, Intel Xeon).", "a film's r²SCAN+rVV10 relaxation in VASP, with steps from PET-MAD, 5 runs (60 atoms): 650 to 1,043 s each on 16 vCPUs (AMD EPYC, Intel Xeon).", "relaxations with the learned potential PET-MAD (60 atoms): 30 s on 8 vCPUs (AMD EPYC).", "a film's single points in VASP, in r²SCAN+rVV10, r²SCAN, PBEsol and the LDA, with Bader's charges by critic2 (60 atoms): 927 s on 16 vCPUs (Intel Xeon).", "a film's one-shot HSE06 single point in VASP, after one in r²SCAN+rVV10 (60 atoms): 1,176 s on 16 vCPUs (Intel Xeon).", "a crystal's single points in VASP, in r²SCAN+rVV10, r²SCAN, PBEsol and the LDA, with Bader's charges by critic2, 3 runs (12 atoms): 237 to 302 s each on 8 vCPUs (AMD EPYC).", "a crystal's one-shot HSE06 single point in VASP, after one in r²SCAN+rVV10, 4 runs (12 atoms): 135 to 284 s each on 8 vCPUs (AMD EPYC).", "a crystal's r²SCAN+rVV10 relaxation in VASP, with steps from PET-MAD (12 atoms): 473 s on 16 vCPUs (AMD EPYC).", "a crystal's single points in VASP, in r²SCAN+rVV10, r²SCAN, PBEsol and the LDA, with Bader's charges by critic2 (12 atoms): 176 s on 16 vCPUs (AMD EPYC)."]}